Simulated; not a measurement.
{"formula": "CuMnScSe3", "space_group": "P2_1/m", "property": "refractive index and optical absorption", "method": {"name": "r²SCAN by independent particles, moved to HSE06's gap, without excitons, local fields, phonons or spin–orbit coupling", "program": "dft", "known_error": "We have no test on magnets, and in our tests on 54 other crystals with direct gaps over 1.2 eV, it missed the refractive index measured below the gap by 3% on average."}, "notes": ["HSE06 can hold up moments and open a false gap in a compound that is really a metal, as many with one d electron or a mixed valence are.", "The onsets share the error of HSE06's gap. In our tests on 44 magnetic insulators of 3d metals, HSE06 missed the measured gap, mostly an edge of absorption, by 0.7 eV on average, and was usually too wide.", "The remaining notes are on the crystal's structure and ground state.", "r²SCAN can choose the wrong magnetic order, or give one to a crystal that really has none."], "caution": "Some of these results are doubtful; see the notes after them.", "structure": {"cell": {"a": 7.372, "b": 3.735, "c": 8.959, "beta": 101.43}, "sites": [["Cu", "2e", 0.0841, 0.25, 0.0794], ["Mn", "2e", 0.2035, 0.25, 0.7816], ["Sc", "2e", 0.6759, 0.25, 0.6745], ["Se", "2e", 0.069, 0.25, 0.3441], ["Se", "2e", 0.5955, 0.25, 0.3538], ["Se", "2e", 0.7269, 0.25, 0.9834]], "relaxed_in": "r²SCAN", "starting_structure": "a calculated one from the Open Quantum Materials Database"}, "values": {"refractive_index_at_long_wavelengths": 3.01, "electronic_permittivity": 9.08, "refractive_index_at_589_nm": 3.5, "refractive_index_at_589_nm_by_polarisation": {"at 28° from c": 3.39, "along b": 3.55, "at 39° from a": 3.56}, "birefringence_at_long_wavelengths": 0.133, "birefringence_at_589_nm": 0.173, "abbe_number": null, "onset_of_direct_absorption_at_1_per_μm_eV": 1.78, "onset_above_band_gap_eV": 0.62, "onset_of_direct_absorption_at_10_per_μm_eV": 2.59, "direct_absorption_at_589_nm_per_μm": 2.6, "efficiency_of_an_ideal_solar_cell_0.5_μm_thick_by_direct_absorption_percent": 16.4}, "ground_state": {"method": "r²SCAN", "program": "dft", "energy_above_hull_meV_per_atom": 81, "magnetic_order": "antiferromagnetic"}, "notes_on_the_results": {"notes": ["Every transition is moved up by 0.68 eV, which makes the least direct gap 1.16 eV, as in HSE06. That is also its band gap.", "The transition across r²SCAN's least direct gap is forbidden or nearly so: its Kane energy 2|p|²/m is under 0.01 eV. The first transition at that point whose mean Kane energy is 1 eV or more lies 1.44 eV higher.", "Direct absorption that is under 1 per μm, but can still matter in a thick piece, begins at the least direct gap of 1.16 eV.", "Some polarisation reaches 1 per μm at 1.74 eV, and at 1.99 eV all of them do, a spread of 0.25 eV. The first polarisation lies along b and the last at 14° from c, 90° apart.", "Up to 8 eV, the mean ε₂, smoothed by 0.1 eV, has peaks of 13 at 3.2 eV and 8.7 at 5.3 eV.", "Light of 589 nm lies above the direct gap, so the index there is the real part of a complex one, which we haven't tested and which can change fast with the wavelength. The mean index rises by 0.5942 from 656 to 486 nm, for an Abbe number of 4.2, which doesn't count, since the crystal absorbs at or near those wavelengths.", "Sunlight (AM1.5G) offers 42.0 mA/cm² above the band gap of 1.16 eV, of which a film 500 nm thick on a mirror, with no reflection at its front, absorbs 21.0. With only the radiative loss of a perfect absorber with that gap, a film's efficiency would be 16.4%. That is as uncertain as the absorption near the edge.", "The shift exceeds the gap that it corrects, so the strength of the absorption near the edge is uncertain. Where that absorption is strong, the index is uncertain too, even at long wavelengths. In a magnet one shift for all transitions is crude, and those within an ion's own shell, which colour many such crystals, are missing.", "The remaining notes are on the crystal's structure and ground state.", "Without a U, the gap in r²SCAN of a compound with moments on an open d shell can be several times too narrow."]}, "run_times": {"this_property": ["HSE06 single point with band energies (24 atoms, 18 k-points, bands at 3 k-points, spin-polarised): 45 s on 32 vCPUs (AMD EPYC).", "r²SCAN single point with independent-particle optics (24 atoms, 96 k-points, 48-point k-mesh for the optics, 319 bands, k·p interpolation between the k-points, spin-polarised): 3.0 min on 16 vCPUs (AMD EPYC).", "r²SCAN single point with independent-particle optics (24 atoms, 96 k-points, 1 k-point for the optics, 70 empty bands, spin-polarised): 74 s on 16 vCPUs (AMD EPYC).", "Together these used 92 vCPU-minutes."]}}